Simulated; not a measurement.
{"formula": "Ti2Co2In", "space_group": "Immm", "property": "altermagnetism and spin splitting", "method": {"name": "r²SCAN", "program": "dft", "known_error": "Its classing of a given order agreed with a second analysis for all 137 antiferromagnets in our tests, so it is as sure as the calculated order and structure."}, "notes": ["The remaining notes are on the crystal's structure and ground state.", "r²SCAN puts the magnetic metals Cr, Fe and Co too low in energy beside many of their compounds, so one that has been made can seem unstable, most of all where that element is among its competing phases.", "r²SCAN can give a metal moments that are too large, or that the real one lacks, and can choose the wrong order."], "caution": "The crystal's structure or ground state is in some doubt; see the notes after the results.", "structure": {"cell": {"a": 4.314, "b": 5.165, "c": 6.762}, "sites": [["Ti", "4i", 0, 0, 0.2911], ["Co", "4g", 0, 0.2896, 0], ["In", "2b", 0, 0.5, 0.5]], "relaxed_in": "r²SCAN", "starting_structure": "a guess, made by putting other elements into a structure that a learned potential had relaxed, and scaling its cell"}, "values": {"is_altermagnet": false, "largest_spin_moment_within_a_sphere_μB": 1.2}, "ground_state": {"method": "r²SCAN", "program": "dft", "energy_above_hull_meV_per_atom": 202, "magnetic_order": "antiferromagnetic"}, "notes_on_the_results": {"notes": ["In the calculated order, spins are parallel out to 2.99 Å, and opposed in all of the Co–Co pairs at 4.03 Å and in none at 4.31 Å. The real crystal's pattern can be another.", "It isn't an altermagnet, since a translation takes one spin's atoms to the other's, which makes the two spins' bands the same at every k-point. None of the orders that were searched is one.", "The remaining notes are on the crystal's structure and ground state.", "Another structure of this formula, one built by analogy with a form of Ti₂Ni₂In, in space group P4/mbm, lies 107 meV per atom below the crystal."]}}